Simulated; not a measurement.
{"formula": "CePt5Sb", "space_group": "P-1", "property": "Bader charges", "method": {"name": "r²SCAN, with Bader's analysis of the density", "program": "our DFT code", "known_error": "In our tests on over 100 crystals, our DFT code's and VASP's mean charges of an element differed by 0.01 e in the median, and by about 0.3 e at most, in perchlorates, where our DFT code's match a calculation with all the electrons."}, "notes": ["Sites are numbered by element in the order of the structure's list, and are given only where an element's atoms differ by 0.05 e or more.", "A Bader charge is not an oxidation state: in a salt it's usually smaller, and in an alloy it also counts how the atoms share the space.", "Our own script averages the atoms' charges, and gives any maximum of the density on a bond between two like atoms of a non-metal or metalloid to those atoms.", "Electrons between the atoms, as in an electride, count as an atom's unless the density has a maximum there.", "The values leave out spin–orbit coupling.", "The remaining notes are on the crystal's structure and ground state.", "r²SCAN leaves the 4f electron of trivalent Ce at the Fermi level, which can make an insulator a metal. A partly filled 4f shell has several states in r²SCAN, and a calculation can end in one that is up to 0.1 eV per atom above the lowest.", "r²SCAN can give a metal moments that are too large, or that the real one lacks, and can choose the wrong order."], "caution": "The crystal's structure or ground state is in some doubt; see the notes after the results.", "structure": {"cell": {"a": 5.363, "b": 5.371, "c": 10.805, "alpha": 103.39, "beta": 90.86, "gamma": 119.68}, "sites": [["Ce", "1a", 0, 0, 0], ["Ce", "1f", 0.5, 0, 0.5], ["Pt", "2i", 0.0184, 0.1391, 0.721], ["Pt", "2i", 0.125, 0.6949, 0.7238], ["Pt", "2i", 0.1588, 0.3309, 0.498], ["Pt", "2i", 0.33, 0.6175, 0.9404], ["Pt", "2i", 0.4256, 0.4116, 0.2834], ["Sb", "2i", 0.3955, 0.7947, 0.1833]], "relaxed_in": "r²SCAN", "starting_structure": "a measured one from the Crystallography Open Database"}, "values": {"mean_charges_e": {"Ce": 1.74, "Pt": -0.51, "Sb": 0.82}, "charges_of_unlike_sites_e": {"Pt1": -0.49, "Pt2": -0.48, "Pt3": -0.43, "Pt4": -0.69, "Pt5": -0.48}, "mean_basin_volumes_Å3": {"Ce": 18.6, "Pt": 18.8, "Sb": 17.4}}, "ground_state": {"method": "r²SCAN", "program": "our DFT code", "energy_above_hull_meV_per_atom": 0, "magnetic_order": "antiferromagnetic", "kind_of_order_is_decided_in_this_method": false}, "notes_on_the_results": {"notes": ["The remaining notes are on the crystal's structure and ground state.", "The crystal's relaxation began in space group R-3 with 14 atoms in the primitive cell, and didn't keep that symmetry.", "The magnetic order is undecided, since the lowest states are too close to rank with confidence."]}, "run_times": {"this_property": ["Our DFT code, r²SCAN single point with Bader charges, with its SCF unconverged (28 atoms, 192 k-points, spin-polarised): 18 min on 16 vCPUs (AMD EPYC).", "Our DFT code, r²SCAN single point with Bader charges (28 atoms, 192 k-points, spin-polarised): 68 min on 32 vCPUs (Intel Xeon).", "Together these used 41 vCPU-hours."]}}